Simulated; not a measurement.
{"title": "Diffusion of La through TaC, by Ta vacancies", "series": ["Guests in TaC, on the Ta site", "La in conducting carbides, on a metal's site"], "method": "Plane-wave PAW DFT in our DFT code, in a neutral periodic cell of the ideal crystal, of fixed size, at 0 K, with no zero-point energy or spin–orbit coupling. The learned potential PET-OMat-S 1.0 proposed starting structures, and gives none of the values. r²SCAN relaxed them with quicker settings: a 2×2×2 k-mesh, a smearing of 0.2 eV, coarser grids, larger cores for a host's late metals, and plane waves that fade out around 390 eV. r²SCAN's energies are single points at those structures, on a 5×5×5 mesh (interpolated from a coarser one) with that cutoff at 390 eV and a search for lower electronic and magnetic states, and are extrapolated from a smearing of 0.1 eV to none. PBEsol, RPBE and optB86b-vdW gave single points on the coarse mesh, with spin only where r²SCAN has moments and with those structures stretched to each one's own lattice, and take r²SCAN's correction for the mesh. Tantalum has 13 valence electrons.", "search": "The potential found 12 forms and tried 77 paths between them. r²SCAN then made 19 relaxations, screened the saddles that could matter by single points, and made 9 climbing-image elastic bands, from bent starts. No saddle's vibrations were calculated. The search allows one vacancy, within 5.7 Å of the guest, and at most one host atom on a wrong site, so it leaves out clusters of vacancies. This is diffusion through the perfect lattice, while in a real film grain boundaries are often much faster.", "definitions": "The migration barrier is the highest saddle of the lowest path found on which the guest can travel without end, over the defect's lowest form. The pair has to travel as a whole, so the vacancy must also get round the guest, or leave it and come back. A binding energy is positive where the two attract. The activation energies are the highest saddle over the lone guest on its site, with and without the cost of making the vacancy, and hold at low temperature while few guests are paired. But where a vacancy costs less than the binding energy, most guests on these sites are paired in equilibrium, so the one with equilibrium vacancies counts from the pair, and equals the migration barrier. Clusters aren't allowed for. A guest that prefers another sort of site has to pay that difference too. A removed host atom goes to a reservoir at either of two limits. Each is where the host meets that pure element (body-centred cubic Ta; diamond) or, if that comes first, where the other element's vacancies cost nothing. Each method has its own limits, which are named as in r²SCAN. These are outer bounds, which ignore antisites, the host's other compounds and any that the guest would form. A relaxation volume is by how much the defect would swell a free crystal, and directions are on the conventional cell's three axes.", "known_errors": "Against measurements, the main method's activation energies with equilibrium vacancies, taken at a pure element's chemical potential or midway between the two and not at these records' narrower limits, were 51% off on average (2.25 eV, and at worst 101% too high, for Mo in MoSi₂) for 10 cases in TiC, ZrC, NbC, NiAl, MoSi₂, TiSi₂, CoSi₂ and TiN, and 9 were too high. That misses our mark for the values. The other functionals erred alike. The cell's size and the search's limits explain a part. The rest, which wasn't tested, is probably that real samples are off stoichiometry, and diffuse by clusters of defects or along boundaries. So diffusion in a real film may be many decades faster. The barrier wasn't checked apart from the other terms. In tests, a final mesh 1.6 times as dense moved 9 barriers by 0.01 eV on average (0.4% of their size, and 0.03 eV at most), and 21 vacancies' formation energies by 0.03 eV on average (1.4% of their size, and 0.13 eV at most). Cells of twice the size moved 14 barriers by 0.09 eV on average (3.0% of their size, and 0.39 eV at most), and 12 vacancies' formation energies by 0.07 eV on average (2.3% of their size, and 0.29 eV at most). VASP in our DFT code's place moved 7 barriers by 0.01 eV on average (0.3% of their size, and 0.02 eV at most), and 4 vacancies' formation energies by 0.01 eV on average (0.3% of their size, and 0.02 eV at most). The search can miss a lower path or form. Of 53 routes that a test searched again, twice as hard and with other potentials, 4 ended with a saddle or a resting form over 0.1 eV lower, and 2 with one that much higher, by up to 23% of the barrier. Binding energies are less sure in proportion. The denser mesh moved 7 of them by 0.03 eV on average (9% of their size, and 0.06 eV at most), and the larger cells moved 10 by 0.04 eV (10%, and 0.14 eV at most).", "host": {"name": "TaC", "structure": "rock salt", "space_group": "Fm-3m (225)", "r²SCAN lattice constants, Å": [4.462, 4.462, 4.462], "r²SCAN bulk modulus, GPa": 336, "supercell": "128 sites, at least 12.62 Å from their images", "formation energy, eV per atom": {"r²SCAN": -0.74, "PBEsol": -0.68, "RPBE": -0.65, "optB86b-vdW": -0.7}, "r²SCAN mean Bader charges, e": {"Ta": 2.01, "C": -2.01}, "r²SCAN chemical potentials, in eV from the pure elements'": {"Ta-rich (where C vacancies cost nothing)": {"Ta": -0.85, "C": -0.63}, "C-rich": {"Ta": -1.48, "C": 0.0}}}, "values": {"migration barrier, eV": {"r²SCAN": 4.82, "PBEsol": 5.13, "RPBE": 4.72, "optB86b-vdW": 4.96}, "vacancy's formation energy, eV": {"against pure Ta": {"r²SCAN": 3.47, "PBEsol": 4.17, "RPBE": 3.37, "optB86b-vdW": 3.87}, "Ta-rich (where C vacancies cost nothing)": {"r²SCAN": 2.62, "PBEsol": 3.23, "RPBE": 2.48, "optB86b-vdW": 3.07}, "C-rich": {"r²SCAN": 1.99, "PBEsol": 2.81, "RPBE": 2.07, "optB86b-vdW": 2.47}}, "activation energy with equilibrium vacancies, eV": {"Ta-rich (where C vacancies cost nothing)": {"r²SCAN": 7.48, "PBEsol": 8.43, "RPBE": 7.25, "optB86b-vdW": 8.09}, "C-rich": {"r²SCAN": 6.85, "PBEsol": 8.0, "RPBE": 6.83, "optB86b-vdW": 7.49}}, "binding energy of the lowest pair, eV": {"r²SCAN": -0.03, "PBEsol": -0.06, "RPBE": -0.05, "optB86b-vdW": -0.06}, "activation energy at a fixed concentration of vacancies, eV": {"r²SCAN": 4.86, "PBEsol": 5.19, "RPBE": 4.77, "optB86b-vdW": 5.02}, "r²SCAN binding energy of a pair 5.46 Å apart, eV": -0.03, "the path's highest hop that moves the guest": {"in which": "the guest moves 2.85 Å", "its top over the lowest pair, eV": {"r²SCAN": 2.87, "PBEsol": 2.99, "RPBE": 2.94, "optB86b-vdW": 2.99}}, "directions": "That barrier is for travel in all three dimensions.", "agreement": "r²SCAN, PBEsol, RPBE and optB86b-vdW put the migration barrier from 4.72 to 5.13 eV, a spread of 9% of r²SCAN's value."}, "rates": {"about": "Each is log₁₀ of a rate in s⁻¹, as ν exp(−E/kT) with that functional's energy. ν is 3.8 THz, the frequency in a sine-shaped well of the limiting hop's r²SCAN height, length and mass. That leaves out the entropy and the number of equivalent hops, which can add two or more decades, and an error of 0.1 eV is 0.75 decades at 400 °C.", "one pair's passages over the highest saddle": {"100 °C": {"r²SCAN": -52.6, "PBEsol": -56.7, "RPBE": -51.1, "optB86b-vdW": -54.4}, "400 °C": {"r²SCAN": -23.5, "PBEsol": -25.9, "RPBE": -22.7, "optB86b-vdW": -24.6}, "800 °C": {"r²SCAN": -10.1, "PBEsol": -11.5, "RPBE": -9.6, "optB86b-vdW": -10.7}}}, "the lowest form, in r²SCAN": {"form": "The guest is on a site of Ta, 0.01 Å from its centre. Empty site: Ta (5.5 Å from the guest).", "guest's nearest atoms' distances, Å": {"C": [2.4, 2.4, 2.4, 2.41, 2.41, 2.41]}, "guest's Bader charge, e": 1.46, "guest's Bader volume, Å³": 15.1, "guest's moment, μB": 0.0, "relaxation volume, Å³": 11.7, "atoms around the guest (x y z from it, Å)": "C 0.01 0.01 2.40; C 0.01 2.40 -0.01; C 2.40 0.01 -0.01; C -2.41 0.00 -0.02; C 0.00 -2.41 -0.02; C -0.01 -0.01 -2.41; Ta -2.26 0.00 2.28; Ta 0.00 -2.27 2.28; Ta -2.27 -2.27 -0.01; Ta 2.27 -2.28 -0.02; Ta -2.28 2.27 -0.02; Ta 0.00 2.28 -2.28; Ta 2.28 0.00 -2.27; Ta 2.28 2.28 -0.07; Ta 2.25 0.06 2.31; Ta 0.06 2.25 2.31; Ta 0.01 -2.27 -2.29; Ta -2.27 0.01 -2.29"}, "the highest saddle, in r²SCAN": {"on a hop in which": "an atom of Ta moves 2.96 Å", "that atom's nearest atoms' distances, Å": {"C": [1.98, 1.98, 2.12, 2.21]}, "guest's nearest atoms' distances, Å": {"C": [2.34, 2.41, 2.41, 2.42, 2.47, 2.49]}, "guest's Bader charge, e": 1.5, "guest's Bader volume, Å³": 15.5, "guest's moment, μB": 0.0, "relaxation volume, Å³": 20.3, "atoms around the guest (x y z from it, Å)": "C 0.01 2.32 -0.32; C 2.40 -0.13 -0.20; C 0.12 -0.03 2.41; C -2.41 -0.11 -0.16; C -0.01 -2.46 -0.16; C -0.02 -0.11 -2.48; Ta 2.46 -0.28 1.94; Ta -2.31 2.16 -0.15; Ta -2.37 -0.05 2.11; Ta 2.25 2.23 -0.25; Ta -0.01 -2.34 2.15; Ta -2.26 -2.35 -0.16; Ta 0.00 2.16 -2.45; Ta 2.23 -0.09 -2.40; Ta 2.23 -2.42 -0.21; Ta -2.26 -0.11 -2.41; Ta -0.02 -2.36 -2.40"}, "path": {"about": "Energies here are r²SCAN's with the quicker settings, over form A, which is the lowest with the final ones. These hops can be repeated without end, and each round advances the guest by 1.58 Å along [1 -1 0] on average.", "forms": {"A": {"energy, eV": 0.0, "form": "The guest is on a site of Ta, 0.01 Å from its centre. Empty site: Ta (5.5 Å from the guest)."}, "B": {"energy, eV": 0.11, "form": "The guest is on a site of Ta, 0.15 Å from its centre. Empty site: Ta (3.0 Å from the guest)."}}, "hops": [{"from": "A", "to": "B", "in which": "an atom of Ta moves 2.96 Å", "top, eV": 4.62}, {"from": "B", "to": "B", "in which": "the guest moves 2.85 Å", "top, eV": 2.65}, {"from": "B", "to": "A", "in which": "an atom of Ta moves 2.96 Å", "top, eV": 4.62}]}, "run_times": ["r²SCAN relaxation of the perfect supercell, in our DFT code (128 atoms): 65 s on 16 vCPUs (AMD EPYC).", "r²SCAN single points at the full cutoff, on the fine mesh with a search for lower electronic states, and on the coarse mesh, in our DFT code, 2 runs (127 to 128 atoms): 639 to 924 s each on 16 vCPUs (AMD EPYC).", "single points in PBEsol, RPBE, optB86b-vdW, in our DFT code, 2 runs (127 to 128 atoms): 100 to 162 s each on 8 vCPUs (AMD EPYC).", "relaxations of a reference crystal or molecule in each functional, in our DFT code, 8 runs (1 to 8 atoms): 4 to 21 s each on 8 vCPUs (AMD EPYC).", "a search for forms and paths with the learned potential PET-OMat-S 1.0, which only proposes structures (127 atoms): 1,264 s on 8 vCPUs (AMD EPYC).", "a stretch of the search for the lowest path, which is many r²SCAN relaxations and elastic bands, in our DFT code (127 atoms): 226 s on one H100.", "r²SCAN single points at the full cutoff, on the fine mesh with a search for lower electronic states, and on the coarse mesh, in our DFT code, 4 runs (127 to 128 atoms): 27 to 30 s each on one H100.", "single points in PBEsol, RPBE, optB86b-vdW, in our DFT code, 2 runs (127 to 128 atoms): 11 to 18 s each on one H100.", "a search for single sites' forms with the learned potential PET-OMat-S 1.0, which only proposes structures, 2 runs (127 to 128 atoms): 74 to 352 s each on 4 vCPUs (Intel Xeon).", "r²SCAN relaxations of one site, in our DFT code, 2 runs (127 to 128 atoms): 102 to 320 s each on 8 vCPUs (AMD EPYC, AMD EPYC 9755)."]}